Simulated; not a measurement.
{"material": "Ag(001) on CaF₂(111) (fluorite structure)", "family": "metal films on oxides and halides", "design": {"metal": "Ag(001)", "substrate": "CaF2(111)"}, "interface": "Ag(001) on CaF₂(111) (fluorite structure)", "metal_structure": "fcc", "model": "A clean film on a clean face, at 0 K. It is strained to a common cell with at least six of its atoms to a layer, and never to a smaller one or a multiple of that, even where the two lattices match, so it usually meets the face at many different sites. The work of adhesion is the work to part them, or twice the metal's surface energy if that is less. The contact angle follows from it by the Young–Dupré equation.", "method": "r²SCAN+rVV10 with PAW at 450 eV, in the DFT code. The learned potential PET-MAD searched for the face's reconstruction and the film's placing, and DFT relaxed the lowest that it found, with the ceramic's lower half held and the film's outer layers rigid. There is no dipole correction. Each material's crystal and surface energy, and an insulator's band edges, were calculated once beforehand, and aren't among this design's timed runs.", "check_against_measurements": {"summary": "The work of adhesion was compared with published wetting, mostly read at second hand (Harding 1970, Ogino 1973, Li 1992, Gladkikh 2015, and others). Nearly all is of liquid drops, whose works were divided by 0.78, the median ratio of the liquids' measured tensions to the calculated surface energies. On 46 pairs, changes were 0.73 J/m² off, against 0.84 for predicting none, but changes of substrate alone were no better than predicting none, and Fe, Co and Ni on silica came out about 1 J/m² too low. So the least change is supported only for a change of metal. A single contact angle, fitted to all pairs, does better, at 0.60. Pairs that reacted in the laboratory were left out, though some are allowed here, such as Ti on MgO. The angle was not scored, and the height and the barrier are unchecked. Three pairs that were found later, on Y₂O₃ and BaTiO₃, were missed by 0.4 to 0.6 J/m², and leave those figures nearly as they are. Only 16 of the listed crystals were compared, so the rest are unchecked, as are films of Sb, Bi and compounds.", "properties": {"work of adhesion": {"bar": "missed, with an error in a change of 0.73 J/m² where at most 0.45 was allowed, and 73% of signs right where 80% were needed", "least_change_taken_as_resolved": "0.8 J/m²"}}, "failed": {"a work of adhesion's change between two substrates": "an error in a change of 0.68 J/m², against a bar of 0.45 and 0.60 for predicting no change"}}, "work_of_adhesion_J_per_m2": 0.41, "work_to_part_J_per_m2": 0.41, "work_to_part_before_sides_relax_J_per_m2": 0.41, "work_to_part_by_PET_MAD_J_per_m2": 0.29, "given_back_as_sides_relax_J_per_m2": {"film": 0.0, "ceramic": 0.0}, "contact_angle_degrees": 133, "metal_surface_energy_J_per_m2": 1.29, "ceramic_surface_energy_mean_of_both_faces_J_per_m2": 0.6, "first_layer_above_highest_ceramic_atom_angstrom": 2.65, "first_layer_to_nearest_ceramic_atom": {"Ag–F": {"least_angstrom": 2.7, "mean_angstrom": 3.02, "film_atoms": 11, "film_atoms_near_the_least": 6, "near_means_within_angstrom": 0.35}, "Ag–Ca": {"least_angstrom": 3.54, "mean_angstrom": 3.75, "film_atoms": 11, "film_atoms_near_the_least": 9, "near_means_within_angstrom": 0.35}}, "in_the_top_angstrom_of_a_cell_of_the_bare_face": "1 F and 1 Ca", "area_angstrom2": 88.9, "film_principal_strains": [0.0358, -0.0603], "angle_as_laid_between_film_shortest_in_plane_bond_and_face_shortest_repeat_degrees": 5.8, "k_mesh": [4, 2, 1], "electron_barrier_with_HSE06_edges_eV": 3.68, "ceramic_HSE06_gap_on_its_mesh_eV": 9.53, "barrier_range_over_the_middle_atoms_eV": 0.03, "barrier_definition": "The bulk's HSE06 conduction edge, lined up on the electrostatic potential at the slab's middle atoms, less the slab's r²SCAN+rVV10 Fermi level. The range is the span of those atoms' line-ups. That span is between single sites of a thin, relaxed slab, and isn't the mean's error. In 173 test designs the innermost atoms alone moved the mean by at most about 0.25 eV.", "bulk_HSE06_and_r2SCAN_edges_seconds_on_16_CPUs": 4, "structure_relaxed_by_PET_MAD": {"cell_angstrom": [[5.745, 3.317, 0.0], [-9.574, 9.95, 0.0], [0.0, 0.0, 27.803]], "elements": ["F", "F", "F", "F", "F", "F", "F", "Ca", "Ca", "Ca", "Ca", "Ca", "Ca", "Ca", "F", "F", "F", "F", "F", "F", "F", "F", "F", "F", "F", "F", "F", "F", "Ca", "Ca", "Ca", "Ca", "Ca", "Ca", "Ca", "F", "F", "F", "F", "F", "F", "F", "F", "F", "F", "F", "F", "F", "F", "Ca", "Ca", "Ca", "Ca", "Ca", "Ca", "Ca", "F", "F", "F", "F", "F", "F", "F", "Ag", "Ag", "Ag", "Ag", "Ag", "Ag", "Ag", "Ag", "Ag", "Ag", "Ag", "Ag", "Ag", "Ag", "Ag", "Ag", "Ag", "Ag", "Ag", "Ag", "Ag", "Ag", "Ag", "Ag", "Ag", "Ag", "Ag", "Ag", "Ag", "Ag", "Ag", "Ag", "Ag", "Ag", "Ag", "Ag", "Ag", "Ag", "Ag", "Ag", "Ag", "Ag", "Ag", "Ag"], "positions_angstrom": [[-7.655, 8.845, 5.5], [0.004, 8.845, 5.5], [-3.825, 8.845, 5.5], [1.919, 5.528, 5.5], [-1.91, 5.528, 5.5], [-5.74, 12.162, 5.5], [0.004, 2.212, 5.5], [-3.828, 11.054, 6.313], [-1.914, 7.737, 6.313], [-5.743, 7.737, 6.313], [0.001, 4.42, 6.313], [-3.828, 4.42, 6.313], [-7.658, 11.054, 6.313], [3.831, 4.42, 6.313], [-5.742, 9.95, 7.116], [-3.827, 6.633, 7.116], [-1.912, 9.95, 7.116], [-1.912, 3.316, 7.116], [0.002, 6.633, 7.116], [-9.572, 9.95, 7.116], [1.917, 3.316, 7.116], [-3.829, 11.056, 8.659], [-1.914, 7.739, 8.659], [-5.744, 7.739, 8.659], [0.001, 4.422, 8.659], [-3.829, 4.422, 8.659], [-7.659, 11.056, 8.659], [3.83, 4.422, 8.659], [-5.745, 9.95, 9.454], [-3.83, 6.633, 9.454], [-1.915, 9.95, 9.454], [-1.915, 3.317, 9.454], [-0.0, 6.633, 9.454], [0.0, 0.0, 9.454], [1.915, 3.317, 9.454], [-7.66, 8.846, 10.297], [0.001, 8.843, 10.309], [-3.829, 8.844, 10.304], [1.913, 5.531, 10.306], [-1.921, 5.529, 10.307], [3.832, 2.214, 10.303], [0.004, 2.212, 10.304], [-5.747, 9.951, 11.862], [-3.837, 6.64, 11.884], [-1.917, 9.96, 11.868], [-1.908, 3.316, 11.871], [-0.016, 6.624, 11.879], [-3.824, 13.265, 11.869], [1.926, 3.319, 11.872], [-7.662, 8.849, 12.602], [-0.007, 8.841, 12.621], [-3.833, 8.847, 12.614], [1.913, 5.532, 12.614], [-1.929, 5.526, 12.622], [3.833, 2.212, 12.61], [0.012, 2.21, 12.61], [-3.846, 11.05, 13.509], [-1.926, 7.772, 13.519], [-5.762, 7.757, 13.52], [0.01, 4.397, 13.518], [-3.84, 4.41, 13.486], [-7.646, 11.055, 13.515], [3.855, 4.429, 13.509], [3.997, 8.563, 16.153], [2.274, 6.181, 16.115], [6.263, 7.076, 16.032], [1.727, 10.032, 16.08], [-0.008, 7.626, 16.106], [-0.52, 11.564, 16.024], [-2.269, 9.12, 16.048], [-2.796, 13.077, 16.065], [1.228, 13.989, 16.017], [-5.085, 14.557, 16.028], [-1.084, 15.451, 16.063], [5.999, 8.992, 18.171], [4.257, 6.566, 18.152], [2.504, 4.158, 18.127], [3.735, 10.528, 18.169], [1.991, 8.104, 18.18], [1.47, 12.029, 18.12], [-0.27, 9.619, 18.14], [-0.792, 13.512, 18.13], [-2.533, 11.107, 18.116], [-3.068, 15.03, 18.123], [-4.803, 12.611, 18.126], [3.994, 8.546, 20.265], [2.253, 6.134, 20.265], [6.257, 7.038, 20.265], [1.731, 10.054, 20.265], [-0.01, 7.641, 20.265], [-0.532, 11.561, 20.265], [-2.273, 9.149, 20.265], [-2.795, 13.069, 20.265], [1.209, 13.973, 20.265], [-5.058, 14.576, 20.265], [-1.054, 15.481, 20.265], [5.996, 8.998, 22.303], [4.255, 6.586, 22.303], [2.514, 4.174, 22.303], [3.733, 10.506, 22.303], [1.992, 8.094, 22.303], [1.47, 12.013, 22.303], [-0.271, 9.601, 22.303], [-0.793, 13.521, 22.303], [-2.534, 11.109, 22.303], [-3.056, 15.028, 22.303], [-4.797, 12.616, 22.303]]}, "structure_relaxed_by_DFT": {"cell_angstrom": [[5.745, 3.317, 0.0], [-9.574, 9.95, 0.0], [0.0, 0.0, 27.803]], "elements": ["F", "F", "F", "F", "F", "F", "F", "Ca", "Ca", "Ca", "Ca", "Ca", "Ca", "Ca", "F", "F", "F", "F", "F", "F", "F", "F", "F", "F", "F", "F", "F", "F", "Ca", "Ca", "Ca", "Ca", "Ca", "Ca", "Ca", "F", "F", "F", "F", "F", "F", "F", "F", "F", "F", "F", "F", "F", "F", "Ca", "Ca", "Ca", "Ca", "Ca", "Ca", "Ca", "F", "F", "F", "F", "F", "F", "F", "Ag", "Ag", "Ag", "Ag", "Ag", "Ag", "Ag", "Ag", "Ag", "Ag", "Ag", "Ag", "Ag", "Ag", "Ag", "Ag", "Ag", "Ag", "Ag", "Ag", "Ag", "Ag", "Ag", "Ag", "Ag", "Ag", "Ag", "Ag", "Ag", "Ag", "Ag", "Ag", "Ag", "Ag", "Ag", "Ag", "Ag", "Ag", "Ag", "Ag", "Ag", "Ag", "Ag", "Ag"], "positions_angstrom": [[-7.655, 8.845, 5.5], [0.004, 8.845, 5.5], [-3.825, 8.845, 5.5], [1.919, 5.528, 5.5], [-1.91, 5.528, 5.5], [-5.74, 12.162, 5.5], [0.004, 2.212, 5.5], [-3.828, 11.054, 6.313], [-1.914, 7.737, 6.313], [-5.743, 7.737, 6.313], [0.001, 4.42, 6.313], [-3.828, 4.42, 6.313], [-7.658, 11.054, 6.313], [3.831, 4.42, 6.313], [-5.742, 9.95, 7.116], [-3.827, 6.633, 7.116], [-1.912, 9.95, 7.116], [-1.912, 3.316, 7.116], [0.002, 6.633, 7.116], [-9.572, 9.95, 7.116], [1.917, 3.316, 7.116], [-3.829, 11.056, 8.659], [-1.914, 7.739, 8.659], [-5.744, 7.739, 8.659], [0.001, 4.422, 8.659], [-3.829, 4.422, 8.659], [-7.659, 11.056, 8.659], [3.83, 4.422, 8.659], [-5.745, 9.95, 9.454], [-3.83, 6.633, 9.454], [-1.915, 9.95, 9.454], [-1.915, 3.317, 9.454], [0.0, 6.633, 9.454], [0.0, 0.0, 9.454], [1.915, 3.317, 9.454], [-7.662, 8.845, 10.251], [-0.002, 8.842, 10.255], [-3.829, 8.845, 10.254], [1.916, 5.529, 10.253], [-1.92, 5.527, 10.253], [3.83, 2.209, 10.253], [0.005, 2.209, 10.253], [-5.748, 9.943, 11.792], [-3.84, 6.637, 11.796], [-1.918, 9.958, 11.797], [-1.905, 3.314, 11.794], [-0.007, 6.62, 11.793], [-3.831, 13.26, 11.795], [1.924, 3.321, 11.794], [-7.666, 8.844, 12.59], [-0.005, 8.838, 12.596], [-3.833, 8.839, 12.594], [1.916, 5.529, 12.591], [-1.922, 5.527, 12.596], [3.829, 2.208, 12.591], [0.011, 2.208, 12.59], [-3.851, 11.044, 13.388], [-1.921, 7.744, 13.372], [-5.758, 7.745, 13.408], [0.011, 4.404, 13.402], [-3.836, 4.414, 13.358], [-7.659, 11.055, 13.374], [3.848, 4.426, 13.396], [3.992, 8.553, 16.118], [2.261, 6.16, 16.096], [6.256, 7.056, 16.025], [1.733, 10.043, 16.071], [-0.013, 7.632, 16.083], [-0.524, 11.565, 16.015], [-2.271, 9.137, 16.058], [-2.794, 13.078, 16.054], [1.227, 13.996, 16.007], [-5.084, 14.554, 16.015], [-1.075, 15.46, 16.056], [5.995, 8.99, 18.129], [4.255, 6.568, 18.115], [2.506, 4.16, 18.108], [3.733, 10.517, 18.136], [1.989, 8.098, 18.141], [1.471, 12.029, 18.097], [-0.268, 9.616, 18.111], [-0.79, 13.517, 18.102], [-2.529, 11.115, 18.105], [-3.068, 15.026, 18.101], [-4.801, 12.611, 18.101], [3.993, 8.546, 20.205], [2.252, 6.134, 20.205], [6.256, 7.038, 20.205], [1.73, 10.053, 20.205], [-0.011, 7.641, 20.205], [-0.533, 11.561, 20.205], [-2.274, 9.149, 20.205], [-2.796, 13.068, 20.205], [1.208, 13.973, 20.205], [-5.059, 14.576, 20.205], [-1.055, 15.481, 20.205], [5.995, 8.998, 22.243], [4.254, 6.586, 22.243], [2.513, 4.174, 22.243], [3.732, 10.506, 22.243], [1.991, 8.094, 22.243], [1.469, 12.013, 22.243], [-0.272, 9.601, 22.243], [-0.794, 13.521, 22.243], [-2.535, 11.109, 22.243], [-3.057, 15.028, 22.243], [-4.798, 12.616, 22.243]]}, "run_times": ["search of a film's placings with PET-MAD (107 atoms): 62 s on 16 vCPUs (AMD EPYC).", "r²SCAN+rVV10 relaxation of a slab, 5 runs (44 to 107 atoms): 38 to 303 s each on 16 vCPUs (AMD EPYC, Intel Xeon).", "r²SCAN+rVV10 levels of a slab (107 atoms): 65 s on 16 vCPUs (AMD EPYC)."]}